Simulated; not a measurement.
{"material": "amorphous Al₆₂Si₃₈ oxide", "family": "amorphous high-κ oxides", "design": {"base": "Al", "second": "Si", "second_percent": 38, "third": null, "third_percent": 0, "fourth": null, "fourth_percent": 0, "nitrogen": 0}, "nominal_atomic_percent": {"Al": 23.05, "O": 62.83, "Si": 14.13}, "method": "One cell of this glass, which learned potentials quenched from the melt and DFT then relaxed. One cell's values scatter about the glass's. Springs kept the hot anions from pairing. So fast a quench leaves more disorder than a real glass has, and the composition may really crystallise or unmix. VASP then calculated the cells in r²SCAN+rVV10 at one k-point, without spin. A cell counts as relaxed if no force is over 0.15 eV/Å. A learned potential proposes how the ions follow a strain or a field, and directions in which it slides are pinned. That can leave one cell's modulus a fifth too high. The moduli are Voigt's averages, an upper bound. Neighbours are counted within 1.32 times the cation's usual distance to its three nearest anions, and their means are over the cations. The mean bond length averages each kind of bond's median. The formation energy is from the elements' crystals and molecules, whose runs had their own cutoff and k-meshes, with no correction. The electrons' responses are plain r²SCAN's. The spectrum is of independent electrons on a finer mesh, with the empty bands raised by HSE06's shift. Tauc's line is fitted where α is 30,000 to 200,000 per cm, and no gap is given where it ends well below the cells' lowest transitions. The index is at 633 nm, from ε∞ in a finite field, with that spectrum's dispersion.", "check_against_measurements": {"summary": "Against measurements on dense films and bulk glasses of oxides and oxynitrides, this method's mean error, and its root-mean-square error in a change, were: density 1% low and 5% (45 cases); Young's modulus 18% low and 21% (29 cases); index 1% high and 3% (34 cases); dielectric constant κ 3% low and 37% (76 cases); Tauc gap 13% low and 23% (31 cases, and 1 with no value). Over amorphous materials of all sorts, they were 1% high and 2% for 50 bond lengths, and 1% high and 13% for 53 coordination numbers. No formation energy or thermal conductivity was compared.", "properties": {"density": {"bar": "met", "least_change_taken_as_resolved": "12%"}, "Young's modulus": {"bar": "missed, with an error in a change of 21% (23% among films), against a bar of 11% and 64% for predicting no change", "least_change_taken_as_resolved": "26%"}, "refractive index": {"bar": "missed, with an error in a change of 4.1% among films, against a bar of 3.5% and 19% for predicting no change", "least_change_taken_as_resolved": "7%"}, "dielectric constant κ": {"bar": "missed, with an error in a change of 37% (45% among films), against a bar of 15% and 90% for predicting no change", "least_change_taken_as_resolved": "57%"}, "Tauc gap": {"bar": "missed, with an error in a change of 23%, against a bar of 9% and 39% for predicting no change", "least_change_taken_as_resolved": "26%"}, "mean bond length": {"bar": "missed, with an error in a change of 2.7% among films, against a bar of 2% and 22% for predicting no change", "least_change_taken_as_resolved": "4%"}, "mean coordination number": {"bar": "missed, with an error in a change of 13% (15% among films), against a bar of 10% and 69% for predicting no change", "least_change_taken_as_resolved": "17%"}}}, "atoms_in_the_cell": {"Al": 22, "O": 61, "Si": 14}, "density_g_per_cm3": 2.823, "youngs_modulus_gpa": 109.52, "mean_coordination": 4.25, "mean_bond_length_angstrom": 1.734, "formation_energy_ev_per_atom": -3.079, "bulk_modulus_gpa": 77.419, "shear_modulus_gpa": 43.315, "failures": [], "structure_from_the_learned_potential": {"cubic_cell_side_angstrom": 10.508, "positions_angstrom": {"Al": [[2.767, 4.305, 5.342], [3.848, 3.902, 0.646], [9.939, 5.974, 1.239], [1.283, 1.791, 1.128], [8.158, 2.095, 7.766], [0.839, 2.46, 4.171], [9.89, 0.297, 6.047], [5.212, 4.7, 6.736], [1.774, 10.48, 3.735], [7.126, 9.243, 5.315], [5.455, 3.638, 3.554], [7.999, 0.038, 1.455], [0.767, 2.694, 7.38], [6.283, 6.775, 4.781], [6.468, 10.507, 9.759], [9.429, 8.797, 10.364], [10.378, 5.801, 9.107], [0.675, 8.13, 5.456], [7.86, 4.11, 5.283], [7.424, 6.883, 7.711], [2.601, 1.77, 9.377], [5.133, 1.343, 2.001]], "O": [[0.723, 6.569, 6.196], [5.642, 9.894, 4.757], [9.902, 4.69, 10.462], [0.446, 9.442, 6.72], [9.821, 1.616, 7.244], [1.994, 0.484, 0.121], [3.947, 4.71, 9.631], [9.155, 6.403, 7.796], [3.482, 5.288, 1.816], [6.087, 5.714, 8.146], [2.088, 3.295, 8.469], [9.166, 5.236, 5.308], [9.952, 8.283, 4.224], [5.697, 5.658, 3.19], [8.373, 2.931, 9.27], [2.492, 2.858, 0.446], [10.26, 2.061, 0.408], [4.999, 3.15, 1.771], [4.263, 7.234, 8.909], [1.606, 5.878, 8.989], [7.038, 7.557, 9.315], [1.472, 3.108, 5.787], [6.389, 0.646, 0.959], [9.903, 7.106, 10.372], [4.029, 7.642, 2.722], [8.336, 1.125, 2.73], [8.302, 10.3, 5.868], [1.637, 9.478, 2.279], [4.468, 3.983, 5.017], [1.55, 0.986, 8.101], [0.476, 0.719, 4.78], [2.222, 8.547, 4.682], [3.35, 5.022, 6.995], [5.507, 6.431, 0.604], [10.428, 4.376, 7.599], [4.652, 7.277, 5.227], [7.348, 8.052, 3.856], [9.782, 3.106, 3.706], [7.26, 3.497, 3.708], [2.623, 9.161, 8.219], [7.03, 7.756, 6.272], [4.779, 1.143, 6.462], [0.128, 9.449, 9.302], [3.186, 0.485, 4.573], [3.091, 8.619, 0.236], [1.456, 1.526, 2.78], [2.613, 6.044, 4.217], [3.919, 0.183, 1.778], [6.706, 1.073, 8.335], [4.287, 1.541, 9.132], [5.448, 3.318, 7.689], [2.045, 3.841, 3.593], [6.571, 5.278, 5.681], [8.896, 9.007, 1.807], [8.304, 3.419, 1.42], [0.946, 5.778, 2.013], [8.151, 10.037, 10.216], [8.852, 6.483, 2.445], [7.686, 2.84, 6.338], [5.31, 1.738, 3.75], [5.105, 9.577, 9.344]], "Si": [[9.186, 3.199, 0.076], [10.024, 5.59, 6.572], [4.793, 6.369, 2.044], [3.419, 7.533, 4.273], [4.713, 0.672, 4.916], [2.695, 9.878, 1.152], [3.766, 8.716, 9.273], [8.473, 2.716, 2.881], [5.243, 1.782, 7.851], [2.738, 4.833, 8.549], [2.137, 5.247, 2.845], [5.665, 6.657, 9.464], [8.834, 7.93, 3.122], [1.172, 9.882, 8.176]]}}, "structure_relaxed_by_dft": {"cubic_cell_side_angstrom": 10.491, "positions_angstrom": {"Al": [[2.755, 4.305, 5.332], [3.846, 3.896, 0.649], [9.916, 5.97, 1.23], [1.275, 1.788, 1.121], [8.15, 2.087, 7.748], [0.84, 2.455, 4.158], [9.864, 0.296, 6.041], [5.2, 4.706, 6.719], [1.763, 10.456, 3.731], [7.102, 9.23, 5.313], [5.444, 3.633, 3.551], [7.982, 0.034, 1.455], [0.772, 2.683, 7.373], [6.269, 6.763, 4.774], [6.46, 0.002, 9.738], [9.413, 8.785, 10.347], [10.362, 5.792, 9.094], [0.676, 8.115, 5.458], [7.848, 4.111, 5.268], [7.425, 6.876, 7.702], [2.607, 1.773, 9.364], [5.121, 1.336, 2.0]], "O": [[0.741, 6.551, 6.189], [5.62, 9.868, 4.734], [9.876, 4.684, 10.445], [0.433, 9.425, 6.713], [9.813, 1.599, 7.255], [2.006, 0.485, 0.121], [3.957, 4.701, 9.618], [9.15, 6.393, 7.779], [3.482, 5.281, 1.822], [6.091, 5.7, 8.13], [2.094, 3.292, 8.454], [9.161, 5.228, 5.287], [9.936, 8.266, 4.227], [5.691, 5.658, 3.195], [8.337, 2.933, 9.245], [2.482, 2.864, 0.447], [10.24, 2.06, 0.395], [4.99, 3.143, 1.772], [4.26, 7.21, 8.876], [1.607, 5.874, 8.982], [7.038, 7.548, 9.305], [1.463, 3.107, 5.776], [6.375, 0.644, 0.955], [9.884, 7.097, 10.35], [4.03, 7.647, 2.729], [8.31, 1.119, 2.735], [8.274, 10.288, 5.87], [1.628, 9.446, 2.279], [4.455, 3.985, 5.004], [1.562, 0.987, 8.088], [0.467, 0.721, 4.775], [2.217, 8.547, 4.684], [3.348, 5.023, 6.984], [5.498, 6.422, 0.605], [10.408, 4.36, 7.593], [4.64, 7.256, 5.242], [7.33, 8.04, 3.852], [9.773, 3.111, 3.675], [7.243, 3.5, 3.699], [2.614, 9.13, 8.194], [7.017, 7.749, 6.27], [4.764, 1.122, 6.459], [0.13, 9.447, 9.298], [3.167, 0.503, 4.564], [3.083, 8.588, 0.23], [1.452, 1.517, 2.77], [2.608, 6.042, 4.209], [3.919, 0.16, 1.787], [6.706, 1.066, 8.31], [4.296, 1.546, 9.127], [5.452, 3.313, 7.652], [2.038, 3.836, 3.583], [6.563, 5.269, 5.67], [8.884, 8.992, 1.808], [8.262, 3.401, 1.406], [0.942, 5.78, 1.997], [8.138, 10.021, 10.202], [8.827, 6.463, 2.444], [7.712, 2.821, 6.303], [5.299, 1.738, 3.749], [5.098, 9.557, 9.325]], "Si": [[9.156, 3.197, 0.066], [10.018, 5.573, 6.558], [4.786, 6.368, 2.048], [3.416, 7.531, 4.279], [4.696, 0.67, 4.908], [2.691, 9.847, 1.152], [3.761, 8.691, 9.247], [8.451, 2.713, 2.875], [5.244, 1.779, 7.835], [2.742, 4.832, 8.539], [2.127, 5.245, 2.837], [5.664, 6.641, 9.449], [8.818, 7.913, 3.12], [1.169, 9.867, 8.164]]}}, "run_times": ["melt and quench on the learned potential PET-MAD-S 1.6, 3 runs (97 atoms): 4,345 to 4,483 s each on 4 vCPUs (Intel Xeon).", "r²SCAN+rVV10 relaxation in VASP, 6 runs (97 to 102 atoms): 264 to 359 s each on 16 vCPUs (AMD EPYC, Intel Xeon).", "r²SCAN response to a field in VASP, 4 runs (97 to 102 atoms): 724 to 1,826 s each on 16 vCPUs (AMD EPYC, Intel Xeon).", "r²SCAN response to a field in VASP (again, by damped steps, as the Born charges had missed their sum rule) (97 atoms): 860 s on 16 vCPUs (AMD EPYC).", "r²SCAN+rVV10 force constants in VASP, 4 runs (97 to 102 atoms): 426 to 778 s each on 16 vCPUs (AMD EPYC).", "r²SCAN+rVV10 elastic constants in VASP, 6 runs (97 to 102 atoms): 532 to 1,011 s each on 16 vCPUs (AMD EPYC, Intel Xeon).", "HSE06 levels in VASP, 4 runs (97 to 102 atoms): 115 to 125 s each on 16 vCPUs (AMD EPYC, Intel Xeon).", "r²SCAN optical spectrum in VASP, 4 runs (97 to 102 atoms): 314 to 638 s each on 16 vCPUs (AMD EPYC, Intel Xeon).", "melt and quench on the learned potential PET-MAD-S 1.6 (with VASP's single points, to correct its pressure), 3 runs (102 atoms): 2,758 to 7,194 s each on 4 vCPUs (AMD EPYC, Intel Xeon)."]}